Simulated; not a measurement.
{"formula": "NiPd3Ga4", "space_group": "R3", "property": "Bader charges", "method": {"name": "r²SCAN, with Bader's analysis of the density", "program": "our DFT code", "known_error": "In our tests on over 100 crystals, our DFT code's and VASP's mean charges of an element differed by 0.01 e in the median, and by about 0.3 e at most, in perchlorates, where our DFT code's match a calculation with all the electrons."}, "notes": ["A Bader charge is not an oxidation state: in a salt it's usually smaller, and in an alloy it also counts how the atoms share the space.", "Our own script averages the atoms' charges, and gives any maximum of the density on a bond between two like atoms of a non-metal or metalloid to those atoms.", "Electrons between the atoms, as in an electride, count as an atom's unless the density has a maximum there."], "structure": {"cell": {"a": 6.884, "c": 8.288}, "sites": [["Ni", "3a", 0, 0, 0], ["Pd", "9b", 0.0215, 0.2609, 0.4765], ["Ga", "3a", 0, 0, 0.7076], ["Ga", "9b", 0.1037, 0.7149, 0.9039]], "relaxed_in": "r²SCAN", "starting_structure": "a calculated one from the Open Quantum Materials Database"}, "values": {"mean_charges_e": {"Ni": -0.22, "Pd": -0.58, "Ga": 0.49}, "mean_basin_volumes_Å3": {"Ni": 13.0, "Pd": 16.8, "Ga": 12.5}}, "ground_state": {"method": "r²SCAN", "program": "our DFT code", "energy_above_hull_meV_per_atom": 27, "magnetic_order": "none"}, "run_times": {"this_property": ["Our DFT code, r²SCAN single point with Bader charges (8 atoms, 864 k-points): 72 s on 4 vCPUs (AMD EPYC)."]}}